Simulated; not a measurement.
{"formula": "Ca2Ag3AuGa4", "space_group": "P-4m2", "property": "orbital make-up of the electronic states", "method": {"name": "r²SCAN, with Löwdin's projections of the states", "program": "our DFT code", "known_error": "In our tests on 61 crystals, our DFT code and VASP agreed within 0.05 eV on a centre and 1 point on a share nine times in ten, but another choice of orbitals often changes a share by 10 to 60% of itself, and typically moves a centre by 0.1 eV, or by 0.3 for an early metal's d and 0.7 for a metal's p."}, "notes": ["Our DFT code projects the states on free atoms' orbitals, made orthogonal by Löwdin's method, and our own script averages over energy, so counts and shares are approximate.", "A shell's centre is the mean energy of the middle 80% of its filled states, over all its element's atoms, and its marks are the means around their 10% and 90% points. Its count includes its share of the bonds, so a formally empty shell has one too.", "Energies are from the Fermi level, and states are counted down to −12 eV, or −17 for Ga 4s and Ga 4p. A shell may have gaps between its marks, so its centre is a mean and needn't be a level. Weight in a distant band can pull a mark far out, and the centre too.", "Densities of states are of both spins, and are converged to about 5%, except beside narrow peaks and in dips. Those at the Fermi level are averaged over about 0.1 eV, so beside a steep edge they take in its tail.", "The rest of the states lies in shells that aren't named, such as most elements' outer s, or in no orbital, as between the atoms. Most metals' empty p shells aren't projected on, so their neighbours' counts and shares take in part of that weight.", "The empty d shell of Ca is projected on for the shares, and not for the counts.", "The d shell of Ca is wide enough to take in part of the neighbours' states, so its weight at the Fermi level can be too high.", "These states are calculated without spin–orbit coupling, which would split Au 5d."], "values": {"filled_shells": {"Ag 4d": {"electrons_per_atom": 9.7, "centre_eV": -5.44, "lower_mark_eV": -6.3, "upper_mark_eV": -4.4}, "Au 5d": {"electrons_per_atom": 9.6, "centre_eV": -5.04, "lower_mark_eV": -6.4, "upper_mark_eV": -3.8}, "Ga 4s": {"electrons_per_atom": 1.4, "centre_eV": -6.36, "lower_mark_eV": -8.8, "upper_mark_eV": -1.7}, "Ga 4p": {"electrons_per_atom": 2.6, "centre_eV": -2.74, "lower_mark_eV": -6.5, "upper_mark_eV": -0.4}}, "states_at_the_fermi_level_per_eV_per_atom": 0.4, "mean_states_per_eV_per_atom_in_ranges_from_the_fermi_level": {"−1.5 to 0 eV": 0.41, "−0.3 to 0 eV": 0.42, "0 to 0.3 eV": 0.42, "0 to 1.5 eV": 0.37}, "shares_at_the_fermi_level_percent": {"Ga 4p": 55, "Ca 3d": 21, "Ga 4s": 5, "Ag 4d": 5, "Au 5d": 3, "the rest": 11}, "states_at_the_fermi_level_per_eV_per_atom_of_its_element": {"Ca 3d": 0.42, "Ag 4d": 0.068, "Au 5d": 0.12, "Ga 4s": 0.051, "Ga 4p": 0.56}}, "structure": {"cell": {"a": 4.309, "c": 11.016}, "sites": [["Ca", "2g", 0, 0.5, 0.2485], ["Ag", "1a", 0, 0, 0], ["Ag", "2g", 0, 0.5, 0.6384], ["Au", "1b", 0.5, 0.5, 0], ["Ga", "1c", 0.5, 0.5, 0.5], ["Ga", "1d", 0, 0, 0.5], ["Ga", "2g", 0, 0.5, 0.8681]], "relaxed_in": "r²SCAN", "starting_structure": "a calculated one from the Alexandria database"}, "ground_state": {"method": "r²SCAN", "program": "our DFT code", "energy_above_hull_meV_per_atom": 85, "magnetic_order": "none"}, "notes_on_the_results": {"notes": ["Within 1.5 eV of the Fermi level the density of states, per eV and atom and averaged over about 0.1 eV, is highest (0.49) at −0.55 eV. Within 1.5 eV of the Fermi level it is lowest (0.30) at +1.20 eV."]}, "run_times": {"this_property": ["Our DFT code, r²SCAN single point with density of states, 2 runs (10 atoms, 256 k-points, 1,350-point k-mesh for the density of states): 65 to 69 s each on 16 vCPUs (Intel Xeon).", "Of these, the runs added for the analysis of the shells (methods run: r²SCAN) used 18 vCPU-minutes.", "Of these, the runs added for the analysis of the Fermi level (methods run: r²SCAN) used 17 vCPU-minutes.", "A calculation may also rest on runs that weren't added for it."]}}